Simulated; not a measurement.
{"fragment": "NHCH2CH2N", "formula": "C2H5N2", "face": "NiAl(110)", "about": "Part of a network of reactions for the thermal atomic layer deposition of NiAl on itself. The slab was cut from the crystal at rev-vdW-DF2's lattice (a = 2.881 Å), and is 6.2 Å thick, with its lowest 50% of atoms held and Al and Ni outermost. In rev-vdW-DF2 it had the lowest surface energy of 8 endings of 5 low-index faces that aren't polar, each in its smallest cell, at chemical potentials midway between those of the film's equilibria with its two neighbouring solids. In rev-vdW-DF2's tests of this slab with Cl, CO and an adatom, a finer k-mesh than the energies' moved an energy of adsorption by up to 0.02 eV (1.2%), a wider cell (where the site was the same) by 0.01 eV (1.1%), and more held layers by 0.04 eV (2.9%), where the percentages are of those energies' mean size.", "method": "Plane-wave PAW DFT. rev-vdW-DF2 made the structures and vibrations, from starts that learned potentials proposed, and r²SCAN+rVV10, optB88-vdW and RPBE are single points on those structures. optB88-vdW is close kin to rev-vdW-DF2, so their agreement shows little, and RPBE has no dispersion, so it binds large fragments too weakly. A star marks what is adsorbed. Each fragment is alone in its cell on a clean face, where a film that grows is crowded and rough. Energies are electronic, with no zero-point energy unless they say so. The slab is Al32Ni32, with its lowest 32 atoms held, in a cell of 0.94 nm² by 22.5 Å, with a dipole correction. Its k-mesh is 2×2 shifted for structures and 3×3 for energies, which are extrapolated from a Gaussian smearing of 0.2 eV. Each energy had a search for lower electronic states. rev-vdW-DF2's also tested for a magnet, and the other methods have spin only where it found one. Free molecules and solids were relaxed in rev-vdW-DF2 too, in cells and meshes of their own, and each method has one cutoff for them and the slab. Atoms count as bonded within 1.22 times the sum of their covalent radii plus 0.1 Å, and hollows of different stacking aren't told apart. Wavenumbers are with the slab held still, so by the reduced mass the stretch of a bond to one of its atoms is too low, by up to about half where that atom is much the lighter.", "search": "The learned potential PET-MAD relaxed 112 starts, which were made by docking it at random sites. It then tried 64 changes to the lowest. Another learned potential relaxed 144 more starts. DFT relaxed 5 of the proposed structures.", "known_errors": ["Against 9 binding energies of H, O and small molecules on Ru, Rh and Ir, derived from measurements, the mean absolute error was 0.33 eV (29% of the mean size) in rev-vdW-DF2, 0.49 (43%) in r²SCAN+rVV10, 0.33 (29%) in optB88-vdW and 0.29 (25%) in RPBE. In rev-vdW-DF2, all of them were too strong. RPBE's error is mostly that of NH₃ and two alkanes, which it binds too weakly or not at all. In rev-vdW-DF2, 7 differences between them of over 0.2 eV (0.61 on average) were 25% off, and 100% had the right sign. So rev-vdW-DF2 missed our pass mark (0.2 eV and 25%, with differences under 50% off and 85% right in sign). Trends between faces are barely tested. No measured case had a halogen, a precursor or a large ligand, or was on Mo or a compound.", "A random 75 early fragments were searched again, about three times as hard and from another seed. In rev-vdW-DF2 that found a state over 0.1 eV lower (3% of a mean formation energy) in 6 of them, by at most 0.8 eV. The larger ones among them had had about 50 to 65 starts on PET-MAD, where later ones have 112."], "first_starts_that_became_something_else_on_PET-MAD": {"NHCHCH2N* + H*": 13, "NHCH2CHN* + H*": 5, "NHCH2CN* + 2 H*": 4, "cyclo[CH2CH2NHN]*": 3}, "formation_energy_eV": {"reaction": "2 NH3(g) + 2 CH4(g) → NHCH2CH2N* + 4.5 H2(g)", "rev-vdW-DF2": 1.58, "r²SCAN+rVV10": 1.79, "optB88-vdW": 1.42, "RPBE": 3.21, "range": "1.79 eV, 90% of their mean size (0.37 eV without RPBE)", "signs": "agree"}, "in_rev-vdW-DF2": {"bonded": "N to 2 Al and 1 Ni; N to 1 Al and 1 Ni", "bonds_to_the_slab_Å": {"N1–Al(s)": [1.9, 1.91], "N1–Ni(s)": [1.99], "N8–Al(s)": [1.91], "N8–Ni(s)": [2.09]}, "own_bonds_Å": {"N1–C2": 1.47, "C2–H3": 1.11, "C2–H4": 1.11, "C2–C5": 1.53, "C5–H6": 1.11, "C5–H7": 1.1, "C5–N8": 1.48, "N8–H9": 1.03}, "bader_charge_e": -1.97, "bader_charges_e": {"N1": -1.66, "C2": 0.34, "H3": 0.01, "H4": -0.0, "C5": 0.32, "H6": -0.0, "H7": 0.01, "N8": -1.32, "H9": 0.34}, "work_function_eV": {"clean": 4.89, "with_it": 4.13}, "d_band_centre_of_the_bonded_atoms_when_clean_eV": -1.53, "largest_move_of_a_slab_atom_Å": 0.26, "wavenumbers_cm-1": "121 199 228 282 358 396 435 504 608 697 877 881 1008 1026 1046 1165 1203 1296 1308 1332 1413 1429 2855 2889 2928 2949 3340", "poses_and_their_eV_above_it_on_the_structures_mesh": [["N to 2 Al and 1 Ni; N to 1 Al and 1 Ni", 0.0], ["N to 2 Al and 1 Ni; N to 1 Al and 1 Ni", 0.08], ["N to 2 Al and 1 Ni; N to 1 Al and 1 Ni", 0.12], ["N to 2 Al and 2 Ni; N to 2 Al", 0.27], ["N to 2 Al and 2 Ni; N to 1 Al and 1 Ni", 0.31]], "structure_Å": "N1 0.00 0.00 1.11; C2 0.46 -0.13 2.50; H3 0.03 0.67 3.13; H4 0.14 -1.10 2.92; C5 1.99 -0.05 2.52; H6 2.31 0.96 2.18; H7 2.39 -0.20 3.54; N8 2.56 -1.04 1.59; H9 2.66 -1.95 2.07; Al(s) 0.30 1.51 0.00; Al(s) -1.34 -0.87 0.08; Ni(s) 1.26 -1.03 -0.04; Al(s) 3.76 -0.85 0.12"}, "run_times": ["a search for a fragment's poses with the learned potential PET-MAD (73 atoms): 352 s on 16 vCPUs (AMD EPYC).", "relaxations with a learned potential, and not DFT (73 atoms): 21 s on one shared H100.", "rev-vdW-DF2 relaxation of a slab, 6 runs (64 to 73 atoms): 23 to 86 s each on 16 vCPUs (AMD EPYC, Intel Xeon).", "rev-vdW-DF2 single point on a slab, with a search for lower electronic states, 3 runs (64 to 73 atoms): 11 to 175 s each on 16 vCPUs (AMD EPYC, Intel Xeon).", "r²SCAN+rVV10 single point on a slab, with a search for lower electronic states, 2 runs (64 to 73 atoms): 71 to 114 s each on 16 vCPUs (AMD EPYC).", "optB88-vdW single point on a slab, with a search for lower electronic states, 2 runs (64 to 73 atoms): 18 to 33 s each on 16 vCPUs (AMD EPYC).", "RPBE single point on a slab, with a search for lower electronic states, 2 runs (64 to 73 atoms): 17 to 26 s each on 16 vCPUs (AMD EPYC).", "rev-vdW-DF2 force constants of an adsorbate by finite differences in the DFT code, 2 runs (73 atoms): 304 to 324 s each on 16 vCPUs (AMD EPYC, Intel Xeon)."]}